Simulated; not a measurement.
{"series": "ZrO2 with 2 uncompensated anion vacancies, in a cell of 32 formula units, as a (001) film", "what_changes": "the strain", "about": "These values are gathered from the members' own records, and the series may have further members that aren't given here. A pair of members is compared in the methods that have both. The methods disagree on it if two put it in opposite orders, each by more than any stated margin, and it's otherwise too close to tell if one is within that margin. Signs are counted likewise. A percentage is null where the mean size is within the margin. Agreement between methods doesn't show that they're right.", "quantities": [{"quantity": "the monoclinic (P2₁/c) phase's energy over that of the polar phase in the film's named orientation, in meV per formula unit", "methods_and_checks": ["DFT, from structures that the learned potential PET-MAD proposed. Each semilocal functional has its own relaxations, and any other method is a single point on those of r²SCAN+rVV10. A film is a bulk cell, strained from its own composition's stress-free polar phase. This phase takes its lowest orientation on that plane in r²SCAN+rVV10, while the polar one that it's set against isn't turned. The other methods mostly keep that orientation, which needn't be their lowest. The nearest checks against measurements follow, for r²SCAN+rVV10. The tetragonal phase's energy over the monoclinic's at 0 K, against the heats of that change in hot HfO2 and ZrO2: 28% too high on 2 values (mark 30%); the change is 98% off. This missed our marks. Whether the dopants with which one lab found a high remanent polarisation (Y, La, Sr, Ba, Nd, Sm and Er) favour polar over monoclinic HfO2, at 6.25%, more than those with a low one (Al, Ga, In, Mg, Co and Ni): 42 of 42 pairs go the right way. This met our marks. The order within either group wasn't tested. Which way HfO2's phases move with more Y, Sr, Ba, Mg or Ce, against experiment: 5 of 6 go the right way. This met our marks. The wrong one is Mg's."], "members": [{"member": "-2%", "r²SCAN+rVV10": -20.6, "r²SCAN": -35.6, "PBEsol": -34.9, "LDA": -22.7, "HSE06": -43.4}, {"member": "0%", "r²SCAN+rVV10": -23.5, "r²SCAN": -37.0, "PBEsol": -39.0, "LDA": -28.1, "HSE06": -46.9}, {"member": "2%", "r²SCAN+rVV10": -56.4, "r²SCAN": -73.3, "PBEsol": -72.5, "LDA": -60.8, "HSE06": -92.7}], "agreement": {"margin": 2.0, "all methods": {"on_each_member's_sign": {"agree": 3, "disagree": 0}, "on_each_pair's_order": {"agree": 2, "disagree": 0, "too_close_to_tell": 1}}, "r²SCAN against r²SCAN+rVV10": {"on_each_member's_sign": {"agree": 3, "disagree": 0}, "on_each_pair's_order": {"agree": 2, "disagree": 0, "too_close_to_tell": 1}, "mean_difference": -15.1, "mean_absolute_difference_as_percent_of_the_mean_size": 45.2, "mean_absolute_difference_in_changes_between_members_as_percent_of_their_mean_size": 9.5}, "PBEsol against r²SCAN+rVV10": {"on_each_member's_sign": {"agree": 3, "disagree": 0}, "on_each_pair's_order": {"agree": 3, "disagree": 0}, "mean_difference": -15.3, "mean_absolute_difference_as_percent_of_the_mean_size": 45.7, "mean_absolute_difference_in_changes_between_members_as_percent_of_their_mean_size": 5.0}, "LDA against r²SCAN+rVV10": {"on_each_member's_sign": {"agree": 3, "disagree": 0}, "on_each_pair's_order": {"agree": 3, "disagree": 0}, "mean_difference": -3.7, "mean_absolute_difference_as_percent_of_the_mean_size": 11.0, "mean_absolute_difference_in_changes_between_members_as_percent_of_their_mean_size": 7.0}, "HSE06 against r²SCAN+rVV10": {"on_each_member's_sign": {"agree": 3, "disagree": 0}, "on_each_pair's_order": {"agree": 3, "disagree": 0}, "mean_difference": -27.5, "mean_absolute_difference_as_percent_of_the_mean_size": 82.1, "mean_absolute_difference_in_changes_between_members_as_percent_of_their_mean_size": 37.7}}}, {"quantity": "the tetragonal (P4₂/nmc) phase's energy over that of the polar phase in the film's named orientation, in meV per formula unit", "methods_and_checks": ["DFT, from structures that the learned potential PET-MAD proposed. Each semilocal functional has its own relaxations, and any other method is a single point on those of r²SCAN+rVV10. A film is a bulk cell, strained from its own composition's stress-free polar phase. This phase takes its lowest orientation on that plane in r²SCAN+rVV10, while the polar one that it's set against isn't turned. The other methods mostly keep that orientation, which needn't be their lowest. The nearest checks against measurements follow, for r²SCAN+rVV10. The tetragonal phase's energy over the monoclinic's at 0 K, against the heats of that change in hot HfO2 and ZrO2: 28% too high on 2 values (mark 30%); the change is 98% off. This missed our marks. Whether the dopants with which one lab found a high remanent polarisation (Y, La, Sr, Ba, Nd, Sm and Er) favour polar over monoclinic HfO2, at 6.25%, more than those with a low one (Al, Ga, In, Mg, Co and Ni): 42 of 42 pairs go the right way. This met our marks. The order within either group wasn't tested. Which way HfO2's phases move with more Y, Sr, Ba, Mg or Ce, against experiment: 5 of 6 go the right way. This met our marks. The wrong one is Mg's."], "members": [{"member": "-2%", "r²SCAN+rVV10": 5.8, "r²SCAN": 10.8, "PBEsol": 6.0, "LDA": -13.8, "HSE06": 10.4}, {"member": "0%", "r²SCAN+rVV10": 25.6, "r²SCAN": 27.5, "PBEsol": 28.4, "LDA": 17.9, "HSE06": 29.9}, {"member": "2%", "note": "No value, as the tetragonal phase relaxed to a structure nearer to the monoclinic phase."}], "agreement": {"margin": 2.0, "all methods": {"on_each_member's_sign": {"agree": 1, "disagree": 1}, "on_each_pair's_order": {"agree": 1, "disagree": 0}}, "r²SCAN against r²SCAN+rVV10": {"on_each_member's_sign": {"agree": 2, "disagree": 0}, "on_each_pair's_order": {"agree": 1, "disagree": 0}, "mean_difference": 3.45, "mean_absolute_difference_as_percent_of_the_mean_size": 22.0, "mean_absolute_difference_in_changes_between_members_as_percent_of_their_mean_size": 15.7}, "PBEsol against r²SCAN+rVV10": {"on_each_member's_sign": {"agree": 2, "disagree": 0}, "on_each_pair's_order": {"agree": 1, "disagree": 0}, "mean_difference": 1.5, "mean_absolute_difference_as_percent_of_the_mean_size": 9.6, "mean_absolute_difference_in_changes_between_members_as_percent_of_their_mean_size": 13.1}, "LDA against r²SCAN+rVV10": {"on_each_member's_sign": {"agree": 1, "disagree": 1}, "on_each_pair's_order": {"agree": 1, "disagree": 0}, "mean_difference": -13.7, "mean_absolute_difference_as_percent_of_the_mean_size": 86.9, "mean_absolute_difference_in_changes_between_members_as_percent_of_their_mean_size": 60.1}, "HSE06 against r²SCAN+rVV10": {"on_each_member's_sign": {"agree": 2, "disagree": 0}, "on_each_pair's_order": {"agree": 1, "disagree": 0}, "mean_difference": 4.45, "mean_absolute_difference_as_percent_of_the_mean_size": 28.3, "mean_absolute_difference_in_changes_between_members_as_percent_of_their_mean_size": 1.5}}}, {"quantity": "the best-oriented polar phase's energy over that of the polar phase in the film's named orientation, in meV per formula unit", "methods_and_checks": ["DFT, from structures that the learned potential PET-MAD proposed. Each semilocal functional has its own relaxations, and any other method is a single point on those of r²SCAN+rVV10. A film is a bulk cell, strained from its own composition's stress-free polar phase. This phase takes its lowest orientation on that plane in r²SCAN+rVV10, while the polar one that it's set against isn't turned. The other methods mostly keep that orientation, which needn't be their lowest. The nearest checks against measurements follow, for r²SCAN+rVV10. The tetragonal phase's energy over the monoclinic's at 0 K, against the heats of that change in hot HfO2 and ZrO2: 28% too high on 2 values (mark 30%); the change is 98% off. This missed our marks. Whether the dopants with which one lab found a high remanent polarisation (Y, La, Sr, Ba, Nd, Sm and Er) favour polar over monoclinic HfO2, at 6.25%, more than those with a low one (Al, Ga, In, Mg, Co and Ni): 42 of 42 pairs go the right way. This met our marks. The order within either group wasn't tested. Which way HfO2's phases move with more Y, Sr, Ba, Mg or Ce, against experiment: 5 of 6 go the right way. This met our marks. The wrong one is Mg's."], "members": [{"member": "-2%", "r²SCAN+rVV10": -19.8, "r²SCAN": -19.5, "PBEsol": -19.2, "LDA": -20.4, "HSE06": -16.6}, {"member": "0%", "r²SCAN+rVV10": 0.0, "r²SCAN": 0.0, "PBEsol": 0.0, "LDA": 0.1, "HSE06": 0.0}, {"member": "2%", "r²SCAN+rVV10": -5.9, "r²SCAN": -6.7, "PBEsol": -4.8, "LDA": -3.0, "HSE06": -8.3}], "agreement": {"margin": 2.0, "all methods": {"on_each_member's_sign": {"agree": 2, "disagree": 0, "too_close_to_tell": 1}, "on_each_pair's_order": {"agree": 3, "disagree": 0}}, "r²SCAN against r²SCAN+rVV10": {"on_each_member's_sign": {"agree": 2, "disagree": 0, "too_close_to_tell": 1}, "on_each_pair's_order": {"agree": 3, "disagree": 0}, "mean_difference": -0.167, "mean_absolute_difference_as_percent_of_the_mean_size": 4.3, "mean_absolute_difference_in_changes_between_members_as_percent_of_their_mean_size": 5.6}, "PBEsol against r²SCAN+rVV10": {"on_each_member's_sign": {"agree": 2, "disagree": 0, "too_close_to_tell": 1}, "on_each_pair's_order": {"agree": 3, "disagree": 0}, "mean_difference": 0.567, "mean_absolute_difference_as_percent_of_the_mean_size": 6.6, "mean_absolute_difference_in_changes_between_members_as_percent_of_their_mean_size": 5.6}, "LDA against r²SCAN+rVV10": {"on_each_member's_sign": {"agree": 2, "disagree": 0, "too_close_to_tell": 1}, "on_each_pair's_order": {"agree": 3, "disagree": 0}, "mean_difference": 0.8, "mean_absolute_difference_as_percent_of_the_mean_size": 14.0, "mean_absolute_difference_in_changes_between_members_as_percent_of_their_mean_size": 17.7}, "HSE06 against r²SCAN+rVV10": {"on_each_member's_sign": {"agree": 2, "disagree": 0, "too_close_to_tell": 1}, "on_each_pair's_order": {"agree": 3, "disagree": 0}, "mean_difference": 0.267, "mean_absolute_difference_as_percent_of_the_mean_size": 21.8, "mean_absolute_difference_in_changes_between_members_as_percent_of_their_mean_size": 28.3}}}, {"quantity": "the polar phase's gap, in eV", "methods_and_checks": ["DFT, from structures that the learned potential PET-MAD proposed. Each semilocal functional has its own relaxations, and any other method is a single point on those of r²SCAN+rVV10. A film is a bulk cell, strained from its own composition's stress-free polar phase. The gap counts a defect's level. The nearest checks against measurements follow. The HSE06 gap, against a film of Hf0.5Zr0.5O2: 6% too high on 1 value (mark 10%). This met our marks."], "members": [{"member": "-2%", "r²SCAN+rVV10": 1.65, "r²SCAN": 1.63, "PBEsol": 1.32, "LDA": 1.28, "HSE06": 2.28}, {"member": "0%", "r²SCAN+rVV10": 1.6, "r²SCAN": 1.58, "PBEsol": 1.28, "LDA": 1.25, "HSE06": 2.22}, {"member": "2%", "r²SCAN+rVV10": 1.54, "r²SCAN": 1.52, "PBEsol": 1.23, "LDA": 1.2, "HSE06": 2.14}], "agreement": {"margin": 0.03, "all methods": {"on_each_member's_sign": {"agree": 3, "disagree": 0}, "on_each_pair's_order": {"agree": 2, "disagree": 0, "too_close_to_tell": 1}}, "r²SCAN against r²SCAN+rVV10": {"on_each_member's_sign": {"agree": 3, "disagree": 0}, "on_each_pair's_order": {"agree": 3, "disagree": 0}, "mean_difference": -0.02, "mean_absolute_difference_as_percent_of_the_mean_size": 1.3, "mean_absolute_difference_in_changes_between_members_as_percent_of_their_mean_size": 0.0}, "PBEsol against r²SCAN+rVV10": {"on_each_member's_sign": {"agree": 3, "disagree": 0}, "on_each_pair's_order": {"agree": 3, "disagree": 0}, "mean_difference": -0.32, "mean_absolute_difference_as_percent_of_the_mean_size": 20.0, "mean_absolute_difference_in_changes_between_members_as_percent_of_their_mean_size": 18.2}, "LDA against r²SCAN+rVV10": {"on_each_member's_sign": {"agree": 3, "disagree": 0}, "on_each_pair's_order": {"agree": 2, "disagree": 0, "too_close_to_tell": 1}, "mean_difference": -0.353, "mean_absolute_difference_as_percent_of_the_mean_size": 22.1, "mean_absolute_difference_in_changes_between_members_as_percent_of_their_mean_size": 27.3}, "HSE06 against r²SCAN+rVV10": {"on_each_member's_sign": {"agree": 3, "disagree": 0}, "on_each_pair's_order": {"agree": 3, "disagree": 0}, "mean_difference": 0.617, "mean_absolute_difference_as_percent_of_the_mean_size": 38.6, "mean_absolute_difference_in_changes_between_members_as_percent_of_their_mean_size": 27.3}}}, {"quantity": "the barrier to uniform reversal by the tetragonal structure, in meV per formula unit", "methods_and_checks": ["DFT, from structures that the learned potential PET-MAD proposed. Each semilocal functional has its own relaxations, and any other method is a single point on those of r²SCAN+rVV10. A film is a bulk cell, strained from its own composition's stress-free polar phase. A barrier is its top over the starting state, so it leaves out the larger climb from any lower structure on the way. Barriers have no measured values. The nearest checks against measurements follow, for r²SCAN+rVV10. The steepest slope of a uniform reversal's energy against its polarisation, on the route where it's least, against the coercive fields along c of (111) HfO2 films with Ce, Y or Zr: 7.7 times as large on 5 values (mark 50%). This missed our marks. Films switch by nuclei and moving walls."], "members": [{"member": "-2%", "r²SCAN+rVV10": 44.1, "r²SCAN": 42.6, "PBEsol": 42.7, "LDA": 38.6, "HSE06": 39.8}, {"member": "0%", "r²SCAN+rVV10": 45.4, "r²SCAN": 43.4, "PBEsol": 46.6, "LDA": 45.4, "HSE06": 42.7}, {"member": "2%", "note": "No value, for a reason that its own record gives."}], "agreement": {"margin": 2.0, "all methods": {"on_each_member's_sign": {"agree": 2, "disagree": 0}, "on_each_pair's_order": {"agree": 0, "disagree": 0, "too_close_to_tell": 1}}, "r²SCAN against r²SCAN+rVV10": {"on_each_member's_sign": {"agree": 2, "disagree": 0}, "on_each_pair's_order": {"agree": 0, "disagree": 0, "too_close_to_tell": 1}, "mean_difference": -1.75, "mean_absolute_difference_as_percent_of_the_mean_size": 3.9, "mean_absolute_difference_in_changes_between_members_as_percent_of_their_mean_size": null}, "PBEsol against r²SCAN+rVV10": {"on_each_member's_sign": {"agree": 2, "disagree": 0}, "on_each_pair's_order": {"agree": 0, "disagree": 0, "too_close_to_tell": 1}, "mean_difference": -0.1, "mean_absolute_difference_as_percent_of_the_mean_size": 2.9, "mean_absolute_difference_in_changes_between_members_as_percent_of_their_mean_size": null}, "LDA against r²SCAN+rVV10": {"on_each_member's_sign": {"agree": 2, "disagree": 0}, "on_each_pair's_order": {"agree": 0, "disagree": 0, "too_close_to_tell": 1}, "mean_difference": -2.75, "mean_absolute_difference_as_percent_of_the_mean_size": 6.1, "mean_absolute_difference_in_changes_between_members_as_percent_of_their_mean_size": null}, "HSE06 against r²SCAN+rVV10": {"on_each_member's_sign": {"agree": 2, "disagree": 0}, "on_each_pair's_order": {"agree": 0, "disagree": 0, "too_close_to_tell": 1}, "mean_difference": -3.5, "mean_absolute_difference_as_percent_of_the_mean_size": 7.8, "mean_absolute_difference_in_changes_between_members_as_percent_of_their_mean_size": null}}}, {"quantity": "the barrier to uniform reversal across the cation planes, in meV per formula unit", "methods_and_checks": ["DFT, from structures that the learned potential PET-MAD proposed. Each semilocal functional has its own relaxations, and any other method is a single point on those of r²SCAN+rVV10. A film is a bulk cell, strained from its own composition's stress-free polar phase. A barrier is its top over the starting state, so it leaves out the larger climb from any lower structure on the way. Barriers have no measured values. The nearest checks against measurements follow, for r²SCAN+rVV10. The steepest slope of a uniform reversal's energy against its polarisation, on the route where it's least, against the coercive fields along c of (111) HfO2 films with Ce, Y or Zr: 7.7 times as large on 5 values (mark 50%). This missed our marks. Films switch by nuclei and moving walls."], "members": [{"member": "-2%", "r²SCAN+rVV10": 102.4, "r²SCAN": 115.5, "PBEsol": 103.7, "LDA": 99.4, "HSE06": 133.7}, {"member": "0%", "r²SCAN+rVV10": 110.8, "r²SCAN": 126.9, "PBEsol": 114.3, "LDA": 104.7, "HSE06": 147.9}, {"member": "2%", "r²SCAN+rVV10": 106.6, "r²SCAN": 127.9, "PBEsol": 108.1, "LDA": 89.7, "HSE06": 150.8}], "agreement": {"margin": 2.0, "all methods": {"on_each_member's_sign": {"agree": 3, "disagree": 0}, "on_each_pair's_order": {"agree": 1, "disagree": 2}}, "r²SCAN against r²SCAN+rVV10": {"on_each_member's_sign": {"agree": 3, "disagree": 0}, "on_each_pair's_order": {"agree": 2, "disagree": 0, "too_close_to_tell": 1}, "mean_difference": 16.8, "mean_absolute_difference_as_percent_of_the_mean_size": 15.8, "mean_absolute_difference_in_changes_between_members_as_percent_of_their_mean_size": 97.6}, "PBEsol against r²SCAN+rVV10": {"on_each_member's_sign": {"agree": 3, "disagree": 0}, "on_each_pair's_order": {"agree": 3, "disagree": 0}, "mean_difference": 2.1, "mean_absolute_difference_as_percent_of_the_mean_size": 2.0, "mean_absolute_difference_in_changes_between_members_as_percent_of_their_mean_size": 26.2}, "LDA against r²SCAN+rVV10": {"on_each_member's_sign": {"agree": 3, "disagree": 0}, "on_each_pair's_order": {"agree": 2, "disagree": 1}, "mean_difference": -8.67, "mean_absolute_difference_as_percent_of_the_mean_size": 8.1, "mean_absolute_difference_in_changes_between_members_as_percent_of_their_mean_size": 165.5}, "HSE06 against r²SCAN+rVV10": {"on_each_member's_sign": {"agree": 3, "disagree": 0}, "on_each_pair's_order": {"agree": 2, "disagree": 1}, "mean_difference": 37.5, "mean_absolute_difference_as_percent_of_the_mean_size": 35.2, "mean_absolute_difference_in_changes_between_members_as_percent_of_their_mean_size": 153.6}}}, {"quantity": "the barrier on the lowest free path found, in meV per formula unit", "methods_and_checks": ["DFT, from structures that the learned potential PET-MAD proposed. Each semilocal functional has its own relaxations, and any other method is a single point on those of r²SCAN+rVV10. A film is a bulk cell, strained from its own composition's stress-free polar phase. A barrier is its top over the starting state, so it leaves out the larger climb from any lower structure on the way. On a free path the rows of atoms needn't reverse in step, so its barrier depends on the cell's size. The main method is r²SCAN+rVV10. The other methods have only the saddle that is highest in the main one. Barriers have no measured values. The nearest checks against measurements follow, for r²SCAN+rVV10. The steepest slope of a uniform reversal's energy against its polarisation, on the route where it's least, against the coercive fields along c of (111) HfO2 films with Ce, Y or Zr: 7.7 times as large on 5 values (mark 50%). This missed our marks. Films switch by nuclei and moving walls."], "members": [{"member": "-2%", "note": "Its own record lists a doubt. In PET-MAD the free path passes through a structure 31 meV per formula unit below both polar states. The barrier that is given counts from the start, and the climb out of that structure is larger.", "r²SCAN+rVV10": 29.5, "r²SCAN": 29.8, "PBEsol": 27.4, "LDA": 30.5, "HSE06": 33.3}, {"member": "0%", "r²SCAN+rVV10": 35.2, "r²SCAN": 36.7, "PBEsol": 32.7, "LDA": 34.4, "HSE06": 40.4}, {"member": "2%", "note": "Its own record lists a doubt. In r²SCAN no saddle was found near the free path's top, so it has no value there. In PET-MAD the free path passes through a structure 68 meV per formula unit below both polar states. The barrier that is given counts from the start, and the climb out of that structure is larger. On the free path HSE06 has only a point at the r²SCAN+rVV10 top, and is much lower there. Its own top may lie elsewhere on that path and be higher.", "r²SCAN+rVV10": 19.2, "PBEsol": 17.1, "LDA": 25.3, "HSE06": 8.0}], "agreement": {"margin": 2.0, "all methods": {"on_each_member's_sign": {"agree": 3, "disagree": 0}, "on_each_pair's_order": {"agree": 3, "disagree": 0}}, "PBEsol against r²SCAN+rVV10": {"on_each_member's_sign": {"agree": 3, "disagree": 0}, "on_each_pair's_order": {"agree": 3, "disagree": 0}, "mean_difference": -2.23, "mean_absolute_difference_as_percent_of_the_mean_size": 8.0, "mean_absolute_difference_in_changes_between_members_as_percent_of_their_mean_size": 2.5}, "LDA against r²SCAN+rVV10": {"on_each_member's_sign": {"agree": 3, "disagree": 0}, "on_each_pair's_order": {"agree": 3, "disagree": 0}, "mean_difference": 2.1, "mean_absolute_difference_as_percent_of_the_mean_size": 9.4, "mean_absolute_difference_in_changes_between_members_as_percent_of_their_mean_size": 43.1}, "HSE06 against r²SCAN+rVV10": {"on_each_member's_sign": {"agree": 3, "disagree": 0}, "on_each_pair's_order": {"agree": 3, "disagree": 0}, "mean_difference": -0.733, "mean_absolute_difference_as_percent_of_the_mean_size": 24.1, "mean_absolute_difference_in_changes_between_members_as_percent_of_their_mean_size": 102.5}, "r²SCAN against r²SCAN+rVV10": {"on_each_member's_sign": {"agree": 2, "disagree": 0}, "on_each_pair's_order": {"agree": 1, "disagree": 0}, "mean_difference": 0.9, "mean_absolute_difference_as_percent_of_the_mean_size": 2.8, "mean_absolute_difference_in_changes_between_members_as_percent_of_their_mean_size": 21.1}}}, {"quantity": "the polarisation that reverses by the tetragonal structure, in μC/cm²", "methods_and_checks": ["DFT, from structures that the learned potential PET-MAD proposed. Each semilocal functional has its own relaxations, and any other method is a single point on those of r²SCAN+rVV10. A film is a bulk cell, strained from its own composition's stress-free polar phase. The nearest checks against measurements follow, for r²SCAN+rVV10. The polarisation by the tetragonal route, against spontaneous ones inferred from Y-doped HfO2 films: 12% off on 3 values (mark 20%). This met our marks. That polarisation, against √3 times the remanent one of (111) HfO2 films with Ce, Y or Zr: 2.1 times as large on 5 values (mark 20%); the changes are 46% off; 2 of 2 go the right way. This missed our marks. A remanent value counts only the part of a film that is polar and switches."], "members": [{"member": "-2%", "r²SCAN+rVV10": 61.8, "r²SCAN": 60.1, "PBEsol": 62.5, "LDA": 63.6}, {"member": "0%", "r²SCAN+rVV10": 55.7, "r²SCAN": 53.7, "PBEsol": 56.8, "LDA": 58.9}, {"member": "2%", "note": "Its own record lists a doubt. In images of the route by the tetragonal structure, the DFT code warned of cancelled_moments, changed_order and no_initial_moments.", "r²SCAN+rVV10": 48.8, "r²SCAN": 45.6}], "agreement": {"margin": 0.3, "all methods": {"on_each_member's_sign": {"agree": 3, "disagree": 0}, "on_each_pair's_order": {"agree": 3, "disagree": 0}}, "r²SCAN against r²SCAN+rVV10": {"on_each_member's_sign": {"agree": 3, "disagree": 0}, "on_each_pair's_order": {"agree": 3, "disagree": 0}, "mean_difference": -2.3, "mean_absolute_difference_as_percent_of_the_mean_size": 4.1, "mean_absolute_difference_in_changes_between_members_as_percent_of_their_mean_size": 11.5}, "PBEsol against r²SCAN+rVV10": {"on_each_member's_sign": {"agree": 2, "disagree": 0}, "on_each_pair's_order": {"agree": 1, "disagree": 0}, "mean_difference": 0.9, "mean_absolute_difference_as_percent_of_the_mean_size": 1.5, "mean_absolute_difference_in_changes_between_members_as_percent_of_their_mean_size": 6.6}, "LDA against r²SCAN+rVV10": {"on_each_member's_sign": {"agree": 2, "disagree": 0}, "on_each_pair's_order": {"agree": 1, "disagree": 0}, "mean_difference": 2.5, "mean_absolute_difference_as_percent_of_the_mean_size": 4.3, "mean_absolute_difference_in_changes_between_members_as_percent_of_their_mean_size": 23.0}}}, {"quantity": "the polarisation that reverses across the cation planes, in μC/cm²", "methods_and_checks": ["DFT, from structures that the learned potential PET-MAD proposed. Each semilocal functional has its own relaxations, and any other method is a single point on those of r²SCAN+rVV10. A film is a bulk cell, strained from its own composition's stress-free polar phase. The nearest checks against measurements follow, for r²SCAN+rVV10. The polarisation by the tetragonal route, against spontaneous ones inferred from Y-doped HfO2 films: 12% off on 3 values (mark 20%). This met our marks. That polarisation, against √3 times the remanent one of (111) HfO2 films with Ce, Y or Zr: 2.1 times as large on 5 values (mark 20%); the changes are 46% off; 2 of 2 go the right way. This missed our marks. A remanent value counts only the part of a film that is polar and switches."], "members": [{"member": "-2%", "r²SCAN+rVV10": 63.3, "r²SCAN": 64.5, "PBEsol": 63.4, "LDA": 64.1}, {"member": "0%", "r²SCAN+rVV10": 64.4, "r²SCAN": 66.0, "PBEsol": 64.0, "LDA": 63.6}, {"member": "2%", "r²SCAN+rVV10": 66.7, "r²SCAN": 69.3, "PBEsol": 66.0, "LDA": 63.9}], "agreement": {"margin": 0.3, "all methods": {"on_each_member's_sign": {"agree": 3, "disagree": 0}, "on_each_pair's_order": {"agree": 0, "disagree": 1, "too_close_to_tell": 2}}, "r²SCAN against r²SCAN+rVV10": {"on_each_member's_sign": {"agree": 3, "disagree": 0}, "on_each_pair's_order": {"agree": 3, "disagree": 0}, "mean_difference": 1.8, "mean_absolute_difference_as_percent_of_the_mean_size": 2.8, "mean_absolute_difference_in_changes_between_members_as_percent_of_their_mean_size": 41.2}, "PBEsol against r²SCAN+rVV10": {"on_each_member's_sign": {"agree": 3, "disagree": 0}, "on_each_pair's_order": {"agree": 3, "disagree": 0}, "mean_difference": -0.333, "mean_absolute_difference_as_percent_of_the_mean_size": 0.6, "mean_absolute_difference_in_changes_between_members_as_percent_of_their_mean_size": 23.5}, "LDA against r²SCAN+rVV10": {"on_each_member's_sign": {"agree": 3, "disagree": 0}, "on_each_pair's_order": {"agree": 0, "disagree": 1, "too_close_to_tell": 2}, "mean_difference": -0.933, "mean_absolute_difference_as_percent_of_the_mean_size": 2.3, "mean_absolute_difference_in_changes_between_members_as_percent_of_their_mean_size": 105.9}}}]}